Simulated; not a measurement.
{"formula": "SrCa2PuTe4", "space_group": "P2/m", "property": "electric field gradients and quadrupole couplings", "method": {"name": "r²SCAN+rVV10", "program": "dft", "known_error": "In our tests on 74 crystals, none a known magnet or with a U, 83 quadrupole couplings lay typically 10% from the measured ones, but small ones can be far off, and in four salts with nearly degenerate d orbitals Fe's Mössbauer splittings were mostly 1.6 to 3 times too large."}, "notes": ["The gradients are for atoms at rest. Vzz is the tensor's principal value of largest size. A coupling is the size of eQVzz/h, for the isotope's tabulated quadrupole moment Q (Stone, IAEA, INDC(NDS)-0833, 2021). A site's number counts its element's sites in the structure's order.", "Spin–orbit coupling is left out, which can move the gradients at and beside Pu and Te. In our tests it moved some heavy elements' by next to nothing, and Bi's in Bi₂Se₃ by over half.", "The gradients are those of the magnetic state, whose order, uneven filling of the orbitals or slight distortion can give a site a gradient or an asymmetry that the structure's symmetry forbids. Where it makes a site's atoms differ, the largest is given. An NQR line leaves out the hyperfine field of that order, which would split it.", "The remaining notes are on the crystal's structure and ground state.", "A partly filled 5f shell has several states in r²SCAN, and a calculation can end in one that is up to 0.1 eV per atom above the lowest, with another gap and another ranking of the magnetic orders. In our tests, r²SCAN's volumes for metals with moments on plutonium ran from 6% too small to 10% too large.", "The ground state's moments on plutonium are the spins alone, without the orbital moments that spin–orbit coupling brings. The real moments on plutonium, and their order, may be quite different, and in many such metals they vanish.", "DFT can miss strong correlation in the 5f bands of plutonium, so the real states at the Fermi level may be quite different.", "r²SCAN+rVV10 can give a metal moments that are too large, or that the real one lacks, and can choose the wrong order."], "caution": "Some of these results are doubtful; see the notes after them.", "structure": {"cell": {"a": 7.883, "b": 4.527, "c": 7.898, "beta": 109.44}, "sites": [["Sr", "1a", 0, 0, 0], ["Ca", "1e", 0.5, 0.5, 0], ["Ca", "1g", 0.5, 0, 0.5], ["Pu", "1f", 0, 0.5, 0.5], ["Te", "2m", 0.2559, 0, 0.7475], ["Te", "2n", 0.2603, 0.5, 0.2573]], "relaxed_in": "r²SCAN+rVV10", "starting_structure": "a calculated one from the Alexandria database"}, "values": {"sites": {"Sr": {"Vzz_1e21_V_per_m2": -0.34, "asymmetry": 0.02, "isotope": "87Sr", "quadrupole_coupling_size_MHz": 2.48, "highest_NQR_line_MHz": 0.413}, "Ca1": {"Vzz_1e21_V_per_m2": 0.18, "asymmetry": 0.27, "Vzz_axis": "at 21° to its shortest bond (to Te)", "isotope": "43Ca", "quadrupole_coupling_size_MHz": 0.176, "highest_NQR_line_MHz": 0.038}, "Ca2": {"Vzz_1e21_V_per_m2": 0.17, "asymmetry": 0.6, "Vzz_axis": "at 81° to its shortest bond (to Te)", "isotope": "43Ca", "quadrupole_coupling_size_MHz": 0.168, "highest_NQR_line_MHz": 0.035}, "Pu": {"Vzz_1e21_V_per_m2": null}, "Te1": {"Vzz_1e21_V_per_m2": 0.85, "asymmetry": 0.96}, "Te2": {"Vzz_1e21_V_per_m2": 2.87, "asymmetry": 0.16}}}, "ground_state": {"method": "r²SCAN+rVV10", "program": "dft", "energy_above_hull_meV_per_atom": 32, "magnetic_order": "ferromagnetic", "kind_of_order_is_decided_in_this_method": false}, "notes_on_the_results": {"notes": ["In 10²¹ V/m², Vzz comes out as +23.5 (asymmetry 0.13) at Pu. That isn't given as a value, since the f shell may be partly filled, and this calculation can't be relied on for which of its orbitals are filled.", "At Sr, Te1 and Te2, a coarser mesh of k-points may change the gradient by up to a quarter, or by 0.04 × 10²¹ V/m² where it is small.", "Where the asymmetry is near 1, Vzz's sign and axis say little.", "The remaining notes are on the crystal's structure and ground state.", "The magnetic order is undecided, since the lowest states are too close to rank with confidence.", "Spin–orbit coupling takes the ground state's density of states at the Fermi level from 0.26 to 0.48 per eV per atom."]}, "run_times": {"this_property": ["r²SCAN+rVV10 single point with electric field gradients, 2 runs (8 atoms, spin-polarised): 2.4 min (1,458 k-points) and 3.2 min (686 k-points) on 16 vCPUs."]}}